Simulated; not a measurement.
{"formula": "Ca3InN3", "space_group": "Cmcm", "property": "lattice thermal conductivity", "of": {"temperature_K": 600}, "method": {"name": "the phonons' Boltzmann equation with three-phonon, four-phonon and isotope scattering, and wave-like tunnelling between branches, on forces from r²SCAN", "program": "The DFT code, phono3py 4.13 and FourPhonon 1.3, with our own scripts for the force constants", "known_error": "In our test of r²SCAN near 300 K on 7 crystals with such strongly damped phonons, it was typically a factor of 1.4 from the measured value, and mostly too low."}, "notes": ["The crystal is taken as perfectly ordered, and any mixing of its elements on one kind of site, as in a solid solution, would usually lower the conductivity, and greatly if their masses differ widely.", "The conductivity is a mean over directions, for the perfect lattice as it is at 0 K, whether or not that survives to this temperature.", "The force constants were fitted to the forces in 100 randomly displaced supercells, with Born charges found by perturbation theory with r²SCAN.", "The strongest bonds set the cubic forces' share, which says little of a loosely held atom.", "The carriers' medians are weighted by the heat that each mode carries, and that of the free path needn't be the product of the other two. These medians follow whichever modes still carry the heat, so more scattering can raise them.", "Branches are counted from the lowest at each wavevector.", "The phonons' mesh has 550 wavevectors, and a listed mode's share of the heat is that of all its equivalent wavevectors together. The modes nearest Γ also stand for the longer waves that the mesh misses, so their shares, and those of the lowest frequencies, depend on the mesh.", "Tunnelling between branches is in the conductivity, and is left out of the shares of the heat and of the medians.", "An element's sites are numbered in the order in which the structure lists them.", "Wavevectors q are in the reciprocal axes of the conventional cell."], "caution": "Some of these results are doubtful; see the notes after them.", "values": {"conductivity_W_per_m_K": 2.7, "conductivity_by_axis_W_per_m_K": {"a": 2.8, "b": 2.4, "c": 3.0}, "isotopically_pure_conductivity_W_per_m_K": 2.7, "conductivity_in_100_nm_grains_W_per_m_K": 2.0, "conductivity_by_axis_within_one_100_nm_grain_W_per_m_K": {"a": 2.1, "b": 1.8, "c": 2.2}, "frequency_below_which_heat_is_carried_in_100_nm_grains_cm-1": {"50%": 73, "90%": 291}, "percent_of_heat_by_the_lowest_three_branches_in_100_nm_grains": 66, "lattice_thermal_diffusivity_mm2_per_s": 1.2, "isochoric_heat_capacity_MJ_per_m3_K": 2.32, "heat_carriers": {"median_free_path_nm": 22, "median_speed_km_per_s": 3.3, "median_lifetime_ps": 4.9, "percent_of_heat_capacity_that_carries_half_the_heat": 0.45}, "frequency_below_which_heat_is_carried_cm-1": {"50%": 57, "90%": 233}, "percent_of_heat_by_frequency_cm-1": {"0 to 50": 43, "50 to 100": 34, "100 to 150": 5, "150 to 200": 5, "200 to 250": 4, "250 to 300": 2, "300 to 350": 2, "over 350": 4}, "percent_of_heat_by_branch": {"1": 30, "2": 31, "3": 15, "4": 2, "5": 1, "6": 1, "7 to 42": 20}, "modes_that_carry_the_most_heat": [{"branch": 1, "at": "q = (0, 0, 1/11)", "equivalent_wavevectors": 2, "frequency_cm-1": 20, "speed_km_per_s": 3.3, "lifetime_ps": 99, "percent_of_heat": 5.0}, {"branch": 2, "at": "q = (1/5, 1/5, 0)", "equivalent_wavevectors": 4, "frequency_cm-1": 33, "speed_km_per_s": 3.4, "lifetime_ps": 43, "percent_of_heat": 4.7}, {"branch": 1, "at": "q = (1/5, 0, 0)", "equivalent_wavevectors": 2, "frequency_cm-1": 24, "speed_km_per_s": 3.3, "lifetime_ps": 69, "percent_of_heat": 4.5}, {"branch": 1, "at": "q = (0, 1/5, 0)", "equivalent_wavevectors": 2, "frequency_cm-1": 22, "speed_km_per_s": 3.4, "lifetime_ps": 77, "percent_of_heat": 4.3}, {"branch": 2, "at": "q = (0, 0, 1/11)", "equivalent_wavevectors": 2, "frequency_cm-1": 20, "speed_km_per_s": 3.3, "lifetime_ps": 84, "percent_of_heat": 4.2}, {"branch": 1, "at": "q = (0, 1/5, 1/11)", "equivalent_wavevectors": 4, "frequency_cm-1": 30, "speed_km_per_s": 3.3, "lifetime_ps": 23, "percent_of_heat": 2.1}, {"branch": 3, "at": "q = (0, 1/5, 1/11)", "equivalent_wavevectors": 4, "frequency_cm-1": 50, "speed_km_per_s": 5.3, "lifetime_ps": 8.5, "percent_of_heat": 2.0}, {"branch": 1, "at": "q = (1/5, 0, 1/11)", "equivalent_wavevectors": 4, "frequency_cm-1": 33, "speed_km_per_s": 3.4, "lifetime_ps": 18, "percent_of_heat": 1.9}], "heat_capacity_weighted_anharmonic_linewidth_percent_of_frequency": 4.9, "cubic_forces_at_classical_thermal_displacements_percent_of_harmonic": 24, "four_phonon_percent_of_heat_carrying_phonons_scattering": 12, "tunnelling_percent_of_conductivity": 16}, "structure": {"cell": {"a": 9.132, "b": 10.407, "c": 5.031}, "sites": [["Ca", "4c", 0, 0.1026, 0.25], ["Ca", "8g", 0.2464, 0.3791, 0.25], ["In", "4c", 0, 0.6707, 0.25], ["N", "4c", 0, 0.881, 0.25], ["N", "8g", 0.2227, 0.6233, 0.25]], "relaxed_in": "r²SCAN", "starting_structure": "a calculated one from the Open Quantum Materials Database"}, "ground_state": {"method": "r²SCAN", "program": "dft", "energy_above_hull_meV_per_atom": 57, "magnetic_order": "none"}, "notes_on_the_results": {"notes": ["The conductivity would be 13% higher without four-phonon scattering, and unchanged in the relaxation-time approximation.", "Our own correction for the longest sound waves, which phono3py's mesh samples poorly, gives 13% of the conductivity.", "The grains' walls are taken to scatter every phonon. The conductivity in grains includes 0.44 W/(m K) of tunnelling, which was calculated again with the walls' scattering added to the modes' widths. The values by axis within one grain include tunnelling.", "Tunnelling isn't calculated again for the mean values without four-phonon scattering and with one isotope of each element, but is held at 0.44 W/(m K).", "By the fitted force constants, the lowest optical mode at Γ is 101 cm⁻¹, with 46% of its kinetic energy on Ca (35% on Ca2 and 11% on Ca1) and 46% on In; and the lowest mode of the waves that double the cell, at the zone-boundary point q = (1, 0, 0), is 62 cm⁻¹, with 44% of its kinetic energy on In, 36% on Ca (34% on Ca2) and 20% on N (18% on N2). A mode can be low because its atoms are heavy, so these shares needn't show which atom is held most loosely.", "At 600 K its phonons are strongly damped. Heat then also shifts their frequencies, which is left out, and can change the value by a third or more.", "A separate calculation of its harmonic spectrum, by frozen waves, found no imaginary mode at its own wavevectors.", "The remaining notes are on the crystal's structure and ground state.", "In r²SCAN, a gap as narrow as this crystal's is often half the real one, or less."]}, "run_times": {"this_property": ["Drawing of randomly displaced supercells: 2 s on 4 vCPUs (AMD EPYC).", "r²SCAN single point, 104 runs: from 13 s (56 atoms, 18 k-points) to 63 s (70 atoms, 36 k-points) on 16 vCPUs (AMD EPYC), summing to 48 min.", "r²SCAN DFPT permittivity and Born charges with their ground state (14 atoms, 168 k-points, further k-points of its own for the field's response): 57 s on 16 vCPUs (AMD EPYC).", "phono3py and FourPhonon, phonon Boltzmann transport with three-phonon scattering and randomly sampled four-phonon processes, after a fit of force constants to given forces (14 atoms, 550 three-phonon q-points): 3.8 min on 16 vCPUs (Intel Xeon).", "Together these used 14 vCPU-hours."]}}